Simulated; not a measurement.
{"formula": "Li2CaHgCl6", "space_group": "R3", "property": "effective masses", "method": {"name": "r²SCAN without spin–orbit coupling or phonons, as the bare bands' conductivity masses, averaged over each edge's carriers at 300 K", "program": "The DFT code and BoltzTraP2 26.3.1", "known_error": "We have no test on bands as narrow as its holes', whose masses depend strongly on the functional, and whose real carriers often hop as small polarons, while in our tests the electrons' masses of 12 semiconductors were 8% off HSE06's."}, "notes": ["A carrier's mass is the harmonic mean over directions.", "The distance to the next band is the least at one k-point, among the states within 0.1 eV of the edge.", "A density-of-states mass gives the effective density of states at 300 K, and can lie under the conductivity mass where a band isn't parabolic.", "Spin–orbit coupling on its heavy atoms can change the masses markedly.", "Coordinates of k are in the reciprocal axes of the conventional cell.", "The remaining notes are on the crystal's structure and ground state.", "The gap of a halide in r²SCAN is typically 25 to 35% too narrow, by our tests."], "values": {"electron_mass_mₑ": 1.1, "electron_masses_by_direction_mₑ": {"in the ab plane": 1.1, "along c": 1.0}, "electron_density_of_states_mass_mₑ": 0.94, "effective_density_of_conduction_states_at_300_K_per_cm3": 2.3e+19, "conduction_bottom_at": "Γ", "distance_to_the_next_conduction_band_eV": 3.36, "hole_mass_mₑ": 4.7, "hole_masses_by_direction_mₑ": {"in the ab plane": 4.9, "along c": 4.4}, "hole_density_of_states_mass_mₑ": 7.6, "effective_density_of_valence_states_at_300_K_per_cm3": 5.3e+20, "valence_top_at": "near k = (0, 0, 0.65)", "distance_to_the_next_valence_band_eV": 0.0}, "structure": {"cell": {"a": 6.623, "c": 17.97}, "sites": [["Li", "3a", 0, 0, 0], ["Li", "3a", 0, 0, 0.4904], ["Ca", "3a", 0, 0, 0.6937], ["Hg", "3a", 0, 0, 0.199], ["Cl", "9b", 0.0091, 0.365, 0.2577], ["Cl", "9b", 0.0133, 0.6399, 0.7589]], "relaxed_in": "r²SCAN", "starting_structure": "a calculated one from the Alexandria database"}, "ground_state": {"method": "r²SCAN", "program": "dft", "energy_above_hull_meV_per_atom": 33, "magnetic_order": "none"}, "run_times": {"this_property": ["r²SCAN single point with band energies, 2 runs (10 atoms, 50 k-points): 13 s (bands at 1 k-point) and 30 s (bands at 43 k-points) on 4 vCPUs (Intel Xeon).", "r²SCAN single point with band energies, 4 runs (10 atoms, 50 k-points): from 12 s (bands at 105 k-points) to 25 s (bands at 320 k-points) on 16 vCPUs (Intel Xeon), summing to 70 s.", "BoltzTraP2, band interpolation and Boltzmann transport (10 atoms, 6 bands, 349 irreducible k-points): 5 s on 4 vCPUs (AMD EPYC).", "Together these used 22 vCPU-minutes."]}}